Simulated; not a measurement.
{"material": "amorphous HfO₂", "defect": "Hf vacancy", "method": "These results are calculated by density functional theory, in the hybrid HSE06 unless a key names another functional. The film is modelled by 6 periodic cells, with no surface, which were chosen from 12 for a low energy and a wide gap. First the learned potential PET-MAD-S 1.6 quenched them from the melt at about 70 K/ps, with springs to keep hot anions from pairing. r²SCAN then aged each by keeping whichever of over 100 local disturbances lowered it, and r²SCAN+rVV10 relaxed it to zero stress. Plain r²SCAN then relaxed its atoms once more. Each site is a random Hf atom of a cell. The film only relaxes about the defect, and isn't melted or annealed with it. The search can move the defect by a bond or more, and to another place at each charge. Our plane-wave PAW DFT code relaxed each charge at fixed volume and spin, first in r²SCAN (500 eV) from distorted starts and from the neighbouring charges' structures, and then in HSE06 (450 eV) from the best of those, at Γ. Spin–orbit coupling and zero-point motion are left out. Charged cells have Kumagai and Oba's correction, and vertical levels that of Gake et al., both in our own code, with the film's dielectric constants from perturbation theory in r²SCAN, at Γ in one to three of its cells.", "known_error": "In our tests, mostly on vacancies, H and main-group guests in oxides and nitrides, a site's thermodynamic level in HSE06 moved by 0.05 eV in VASP at the same structures (root mean square), by 0.2 in a cell four times as large, and by 0.2 with 60% more starts, which moved a mean of six sites by 0.1. Most hardly moved, and a few by 1 eV or more. Those starts moved HSE06's vertical levels by 0.4 eV, and formation energies in both HSE06 and r²SCAN by 0.2, apart from two sites in Si₃N₄. Where we compared them, HSE06's gaps of such cells lay from about 1.5 eV under measured ones (SiO₂ and AlN) to about 1 over (Nb₂O₅), so whether a level near an edge is in a real film's gap isn't settled.", "check_against_measurements": "In HSE06, eleven vertical levels in amorphous oxides were 0.9 eV from measured absorption, photoemission and detrapping energies (root mean square), which misses our bar of 0.6, though an absorption also has the attraction that these leave out. The error in a change was 1.2 eV, against 2.1 for predicting none. HSE06's thermodynamic levels in two silicate glasses failed against redox potentials in melts: under 80% of pairs were in order, and changes were worse than predicting none. A melt compensates each charge and these cells don't, and the errors follow the defect's charge, by about 1 eV for each unit.", "definitions": "A level is the Fermi level at which two relaxed charges are equal in energy, whatever barrier lies between them. A vertical level keeps the atoms of its first charge, and has no attraction between electron and hole. Each method's edges are its own highest filled and lowest empty levels of the same cell with nothing added. They can be tail states, and they and the film's own traps can lie on the miscoordinated atoms that a fast quench leaves. U is the level at which a charge gains an electron less that at which it loses one. It is given only at sites where every carrier is on or beside the defect, so its mean needn't be the difference of the mean levels. A carrier counts as spread if under about half of it lies in a sphere of 15 atoms' volume. So small a cell can't hold a shallow, hydrogen-like state. A state with no unpaired electron is spin-restricted. Each method has its own state of each charge, which is the lowest that it found, except that one with a spread carrier has to be 0.7 eV lower to count, and one with a carrier trapped elsewhere 0.5 eV. Charges that weren't tried can be lower, as the film itself can trap further carriers. A bond is any contact within 0.45 Å of the covalent radii's sum that no third atom bridges at over 80°. Formation energies have the Fermi level at the method's own valence edge, and exchange atoms with hcp Hf. They leave out what the glass itself gained, where undoing the defect shows a gain. An atom's spin or share is that in its Voronoi cell.", "charges_tried": ["−2", "−3", "−4"], "site": "4 of 6", "place_angstrom": [9.82, 0.9, 3.98], "bonds_of_the_Hf_that_was_there_in_r2scan": "O at 2.04, O at 2.04, O at 2.06, O at 2.06, O at 2.07, O at 2.17 Å", "the_host_cells_atoms_by_number_of_bonds_in_r2scan": {"Hf": {"5": 1, "6": 12, "7": 23}, "O": {"2": 1, "3": 48, "4": 23}}, "structure_before_relaxing_made_from_the_r2scan_host": {"lattice_angstrom": [[10.731, 0.354, -0.204], [0.352, 11.184, -0.263], [-0.196, -0.263, 11.079]], "positions_angstrom": {"Hf1": [8.15, 4.39, 10.36], "Hf2": [6.52, 8.17, 0.96], "Hf3": [5.05, 9.75, 4.28], "Hf4": [5.68, 4.62, 1.51], "Hf5": [9.13, 2.59, 6.93], "Hf6": [9.93, 0.0, 9.22], "Hf7": [9.76, 9.43, 1.29], "Hf8": [4.0, 7.22, 2.78], "Hf9": [4.37, 0.43, 7.4], "Hf10": [1.1, 4.89, 3.71], "Hf11": [6.21, 9.71, 9.57], "Hf12": [2.88, 9.16, 7.96], "Hf13": [6.88, 1.65, 9.15], "Hf14": [8.8, 4.62, 2.67], "Hf15": [0.75, 5.02, 8.54], "Hf16": [2.84, 2.95, 1.49], "Hf17": [4.22, 3.53, 9.6], "Hf18": [8.93, 1.56, 1.19], "Hf19": [5.09, 0.73, 1.25], "Hf20": [7.72, 10.66, 6.11], "Hf21": [0.79, 6.07, 0.69], "Hf22": [3.02, 6.62, 5.92], "Hf23": [1.5, 8.84, 3.81], "Hf24": [3.48, 6.77, 10.52], "Hf25": [1.32, 0.41, 6.57], "Hf26": [8.81, 7.66, 9.38], "Hf27": [3.44, 3.35, 5.3], "Hf28": [8.58, 8.11, 4.08], "Hf29": [6.67, 1.88, 3.67], "Hf30": [6.2, 4.93, 4.94], "Hf31": [9.03, 5.56, 6.01], "Hf32": [1.25, 0.03, 1.23], "Hf33": [10.7, 8.42, 6.75], "Hf34": [1.67, 1.64, 9.66], "Hf35": [5.88, 6.75, 8.15], "O36": [5.63, 9.95, 0.49], "O37": [5.1, 6.67, 1.01], "O38": [7.47, 6.11, 9.5], "O39": [10.81, 1.42, 2.28], "O40": [2.19, 3.48, 8.79], "O41": [7.95, 0.95, 5.09], "O42": [9.07, 11.05, 2.36], "O43": [10.54, 1.93, 5.62], "O44": [8.76, 2.49, 3.21], "O45": [7.03, 6.04, 6.59], "O46": [2.13, 6.72, 3.82], "O47": [0.91, 9.97, 7.49], "O48": [4.83, 2.74, 2.04], "O49": [7.5, 5.55, 1.09], "O50": [7.88, 6.13, 4.14], "O51": [3.53, 10.28, 5.97], "O52": [2.49, 0.38, 8.3], "O53": [5.38, 7.78, 9.98], "O54": [5.5, 0.1, 5.78], "O55": [1.67, 4.58, 1.75], "O56": [1.22, 2.21, 0.44], "O57": [6.34, -0.13, 8.14], "O58": [2.55, 7.16, 1.2], "O59": [5.06, 2.26, 8.2], "O60": [8.18, 8.28, 2.1], "O61": [4.12, 7.58, 7.42], "O62": [6.98, 1.55, 1.65], "O63": [10.22, 4.3, 7.11], "O64": [2.44, 3.2, 3.6], "O65": [2.91, 1.73, 6.24], "O66": [9.73, 9.28, 8.5], "O67": [1.78, 5.71, 10.11], "O68": [10.23, 11.03, 0.0], "O69": [3.05, 0.75, 1.72], "O70": [9.72, 6.76, 7.74], "O71": [7.91, 3.78, 5.74], "O72": [10.1, 5.19, 10.02], "O73": [3.5, 1.85, 10.62], "O74": [8.49, 0.78, 7.7], "O75": [9.36, 9.54, 5.64], "O76": [4.84, 5.41, 3.28], "O77": [4.58, 10.01, 8.48], "O78": [1.73, 8.3, 5.84], "O79": [1.09, 10.66, 4.57], "O80": [3.34, 9.27, 3.18], "O81": [6.86, 3.97, 3.11], "O82": [3.91, 4.5, 0.41], "O83": [5.89, 0.49, 10.49], "O84": [5.64, 8.46, 2.71], "O85": [1.08, 9.51, 1.84], "O86": [5.39, 2.95, 4.89], "O87": [10.1, 4.61, 4.29], "O88": [6.19, 3.38, 10.49], "O89": [7.15, 8.39, 8.21], "O90": [10.33, 7.99, -0.09], "O91": [2.65, 8.36, 9.71], "O92": [4.42, 7.64, 4.81], "O93": [6.98, 9.12, 4.89], "O94": [10.78, 1.75, 8.21], "O95": [1.06, -0.29, 10.27], "O96": [4.49, 5.06, 6.08], "O97": [8.91, 12.51, 9.95], "O98": [8.02, 9.16, -0.31], "O99": [4.52, 5.47, 9.13], "O100": [-0.42, 8.39, 3.39], "O101": [1.52, 6.6, 7.56], "O102": [5.43, 0.21, 3.24], "O103": [2.0, 4.79, 5.6], "O104": [8.94, 3.34, 11.97], "O105": [10.29, 6.02, 2.15], "O106": [8.04, 3.32, 8.59], "O107": [10.03, 7.14, 5.25]}}, "gap_in_hse06_ev": 5.55, "gap_in_r2scan_ev": 4.42, "levels": [{"charges": "−2/−3", "above_valence_edge_in_hse06_ev": 2.5, "below_conduction_edge_in_hse06_ev": 3.05, "above_valence_edge_in_r2scan_ev": 1.46}, {"charges": "−3/−4", "above_valence_edge_in_hse06_ev": 1.64, "below_conduction_edge_in_hse06_ev": 3.91, "above_valence_edge_in_r2scan_ev": 0.96}, {"charges": "−2/−4", "above_valence_edge_in_hse06_ev": 2.07, "below_conduction_edge_in_hse06_ev": 3.48, "above_valence_edge_in_r2scan_ev": 1.21}], "vertical_levels": [{"from_charge": "−3", "to_charge": "−4", "above_valence_edge_in_hse06_ev": 3.54, "below_conduction_edge_in_hse06_ev": 2.01}], "u_by_charge_in_hse06_ev": {"−3": -0.86}, "states_in_hse06": [{"charge": "−2", "unpaired_electrons": 0, "carriers": "on or beside the defect", "lowest_of_the_charges_tried_at_fermi_levels": "below 2.07 eV", "formation_energy_in_r2scan_ev": 15.27, "correction_included_in_hse06_ev": 1.14, "new_bonds_between_anions": ["O39–O42 at 1.44 Å"], "other_minima": [{"uncorrected_energy_over_this_in_hse06_ev": 0.22, "unpaired_electrons": 0}, {"uncorrected_energy_over_this_in_hse06_ev": 1.2, "unpaired_electrons": 2, "carriers": "some trapped elsewhere in the film"}], "unpaired_electrons_tried_in_either_method": [0, 2], "starts": {"HSE06": 3, "r²SCAN": 26}, "largest_force_ev_per_angstrom": 0.045, "relaxed_positions_of_atoms_that_moved_over_0.15_angstrom": {"Hf3": [5.13, 9.67, 4.41], "Hf6": [9.85, 0.06, 9.37], "Hf11": [6.12, 9.74, 9.71], "Hf13": [6.83, 1.65, 9.33], "Hf14": [8.79, 4.88, 2.63], "Hf17": [4.07, 3.56, 9.51], "Hf18": [8.99, 1.73, 1.41], "Hf19": [5.23, 0.63, 1.62], "Hf20": [7.75, 10.71, 6.28], "Hf22": [2.96, 6.45, 5.93], "Hf25": [1.39, 0.34, 6.34], "Hf27": [3.51, 3.24, 5.17], "Hf28": [8.61, 8.25, 4.17], "Hf29": [7.24, 2.33, 4.06], "Hf30": [5.94, 5.26, 4.83], "O36": [5.65, 9.87, 0.63], "O39": [10.72, 1.09, 2.37], "O41": [7.98, 1.16, 5.52], "O42": [9.99, 11.4, 2.5], "O43": [10.7, 1.95, 5.93], "O44": [8.94, 2.87, 3.15], "O48": [4.9, 2.7, 1.83], "O49": [7.5, 5.82, 1.03], "O50": [7.85, 6.3, 4.12], "O51": [3.74, 10.09, 6.1], "O52": [2.41, 0.53, 8.18], "O54": [5.57, 0.09, 5.92], "O55": [1.59, 4.47, 1.64], "O56": [1.16, 2.02, 0.57], "O57": [6.27, -0.11, 8.33], "O60": [8.17, 8.71, 2.21], "O62": [7.17, 1.28, 2.22], "O63": [10.07, 4.32, 7.13], "O65": [3.1, 1.58, 6.07], "O71": [7.95, 3.76, 5.58], "O73": [3.35, 1.97, 10.54], "O74": [8.45, 0.72, 7.93], "O76": [4.59, 5.18, 3.12], "O77": [4.45, 10.12, 8.69], "O79": [1.52, 10.7, 4.37], "O80": [3.46, 8.98, 3.4], "O81": [6.86, 4.22, 3.06], "O83": [5.89, 0.49, 10.76], "O84": [5.74, 8.23, 2.84], "O85": [1.24, 9.39, 1.78], "O86": [5.46, 3.09, 4.78], "O87": [10.1, 4.83, 4.28], "O92": [4.68, 7.02, 4.82], "O93": [7.01, 9.11, 5.07], "O94": [10.49, 1.92, 8.63], "O96": [4.4, 4.89, 6.18], "O97": [8.81, 12.51, 10.19], "O101": [1.48, 6.47, 7.48], "O102": [5.18, -0.1, 3.43], "O103": [2.02, 4.64, 5.51], "O104": [8.84, 3.5, 11.94]}}, {"charge": "−3", "unpaired_electrons": 1, "carriers": "on or beside the defect", "formation_energy_in_r2scan_ev": 16.73, "correction_included_in_hse06_ev": 1.9, "atoms_with_most_spin": [{"atom": "O42", "spin": 0.58, "from_where_the_vacancy_was_made_angstrom": 2.1, "bonds": "Hf at 2.10, Hf at 2.10 Å"}, {"atom": "O62", "spin": 0.39, "from_where_the_vacancy_was_made_angstrom": 3.4, "bonds": "Hf at 2.11, Hf at 2.15, Hf at 2.21 Å"}], "other_minima": [{"uncorrected_energy_over_this_in_hse06_ev": 0.07, "unpaired_electrons": 1}], "unpaired_electrons_tried_in_either_method": [1], "starts": {"HSE06": 3, "r²SCAN": 13}, "largest_force_ev_per_angstrom": 0.036, "relaxed_positions_of_atoms_that_moved_over_0.15_angstrom": {"Hf4": [5.67, 4.62, 1.35], "Hf5": [9.14, 2.47, 6.84], "Hf12": [2.91, 9.21, 7.82], "Hf14": [8.77, 4.8, 2.62], "Hf16": [2.84, 3.03, 1.31], "Hf17": [4.21, 3.55, 9.42], "Hf18": [9.11, 1.65, 1.38], "Hf19": [5.13, 0.68, 1.48], "Hf22": [2.99, 6.45, 5.93], "Hf23": [1.46, 8.91, 3.96], "Hf25": [1.21, 0.53, 6.48], "Hf27": [3.47, 3.21, 5.15], "Hf29": [7.2, 2.29, 4.03], "Hf30": [5.92, 5.23, 4.79], "O39": [11.01, 1.63, 1.89], "O40": [2.22, 3.5, 8.55], "O41": [8.04, 1.16, 5.48], "O42": [8.96, 11.16, 2.28], "O43": [10.65, 2.15, 5.67], "O44": [8.92, 2.79, 3.14], "O48": [4.88, 2.74, 1.73], "O49": [7.45, 5.75, 1.0], "O51": [3.89, 10.02, 6.04], "O55": [1.88, 4.78, 1.8], "O56": [1.26, 2.87, 0.08], "O62": [7.05, 1.38, 2.13], "O63": [10.06, 4.32, 7.13], "O64": [2.43, 3.11, 3.46], "O65": [3.01, 1.58, 6.1], "O68": [10.34, 10.92, 0.02], "O69": [3.04, 0.84, 1.5], "O71": [7.9, 3.75, 5.57], "O72": [10.01, 5.33, 9.99], "O73": [3.49, 1.92, 10.39], "O74": [8.51, 0.71, 7.9], "O75": [9.34, 9.52, 5.79], "O76": [4.61, 5.22, 3.06], "O79": [1.36, 10.69, 4.6], "O80": [3.37, 9.02, 3.42], "O81": [6.84, 4.18, 3.04], "O82": [3.92, 4.55, 0.21], "O83": [5.99, 0.47, 10.69], "O84": [5.63, 8.3, 2.78], "O86": [5.41, 3.07, 4.72], "O87": [10.06, 4.81, 4.28], "O91": [2.59, 8.31, 9.54], "O92": [4.66, 6.99, 4.78], "O95": [1.08, -0.11, 10.34], "O96": [4.39, 4.86, 6.14], "O97": [8.96, 12.48, 10.12], "O100": [-0.47, 8.49, 3.49], "O101": [1.45, 6.41, 7.45], "O102": [5.03, 0.0, 3.31], "O103": [2.02, 4.63, 5.51], "O104": [8.8, 3.45, 11.92]}}, {"charge": "−4", "unpaired_electrons": 0, "lowest_of_the_charges_tried_at_fermi_levels": "above 2.07 eV", "formation_energy_in_r2scan_ev": 17.69, "correction_included_in_hse06_ev": 2.79, "unpaired_electrons_tried_in_either_method": [0], "starts": {"HSE06": 2, "r²SCAN": 11}, "largest_force_ev_per_angstrom": 0.03, "relaxed_positions_of_atoms_that_moved_over_0.15_angstrom": {"Hf4": [5.66, 4.64, 1.36], "Hf5": [9.13, 2.45, 6.84], "Hf7": [9.9, 9.3, 1.32], "Hf8": [3.9, 7.12, 2.73], "Hf13": [6.97, 1.55, 9.32], "Hf15": [0.68, 4.94, 8.43], "Hf16": [2.83, 3.04, 1.33], "Hf17": [4.24, 3.56, 9.44], "Hf18": [8.97, 1.57, 1.51], "Hf19": [5.14, 0.7, 1.56], "Hf21": [0.87, 5.72, 0.55], "Hf22": [2.98, 6.46, 5.95], "Hf23": [1.46, 8.92, 3.99], "Hf25": [1.21, 0.55, 6.52], "Hf27": [3.42, 3.22, 5.2], "Hf29": [7.13, 2.3, 4.08], "Hf30": [5.9, 5.26, 4.81], "Hf32": [1.27, -0.14, 1.22], "Hf34": [1.61, 1.86, 9.55], "O36": [5.72, 9.91, 0.63], "O39": [10.96, 1.66, 1.67], "O40": [2.26, 3.53, 8.45], "O41": [8.03, 1.13, 5.49], "O42": [9.2, 10.96, 2.03], "O43": [10.65, 2.16, 5.66], "O44": [8.9, 2.75, 3.19], "O46": [2.11, 6.66, 3.96], "O48": [4.8, 2.78, 1.75], "O49": [7.45, 5.74, 1.02], "O51": [3.89, 10.02, 6.09], "O54": [5.62, 0.17, 5.84], "O55": [2.04, 4.83, 1.93], "O56": [1.28, 3.37, -0.03], "O62": [6.92, 1.45, 2.27], "O63": [10.05, 4.3, 7.1], "O64": [2.36, 3.08, 3.53], "O65": [3.03, 1.55, 6.09], "O67": [1.76, 5.72, 9.94], "O68": [10.64, 10.52, -0.21], "O69": [3.02, 0.87, 1.5], "O72": [9.99, 5.19, 9.88], "O73": [3.4, 1.99, 10.42], "O74": [8.52, 0.68, 7.91], "O76": [4.62, 5.24, 3.09], "O77": [4.53, 10.09, 8.67], "O78": [1.81, 8.29, 5.98], "O79": [1.33, 10.7, 4.65], "O80": [3.38, 8.98, 3.48], "O81": [6.82, 4.19, 3.08], "O82": [3.92, 4.59, 0.21], "O83": [5.94, 0.49, 10.73], "O84": [5.64, 8.28, 2.79], "O85": [1.21, 9.44, 2.01], "O86": [5.36, 3.08, 4.76], "O87": [10.02, 4.81, 4.29], "O90": [10.36, 7.73, -0.04], "O92": [4.66, 7.02, 4.82], "O95": [1.08, 0.1, 10.35], "O96": [4.37, 4.88, 6.16], "O97": [8.95, 12.25, 10.21], "O101": [1.43, 6.46, 7.44], "O102": [4.92, -0.04, 3.36], "O103": [1.97, 4.65, 5.58], "O104": [8.7, 3.39, 11.92], "O105": [10.39, 5.8, 2.0], "O106": [8.07, 3.18, 8.67]}}]}